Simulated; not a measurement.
{"formula": "C12H17NO7", "space_group": "C2", "property": "relaxed structure and formation energy", "method": {"name": "r²SCAN+rVV10", "program": "dft", "known_error": "On molecular and organic crystals with hydrogen in our tests, none with a Hubbard U, it put 14 formation energies 0.1 eV per atom below their measured enthalpies, and made volumes 5% too small, on average. Its competing phases and elements may have used any of our builds. Put on one zero, their energies agreed within 0.13 meV per atom in nine of ten, but about one magnetic run in fifty ended in another state."}, "notes": ["The hull is built from a list of measured and predicted phases of these elements, in the same method. Most of those were relaxed by a learned potential and then loosely by DFT, which in a few left the potential's cell as it was.", "The formation energy leaves out zero-point energy, which matters with so much hydrogen, and in our tests those of compounds rich in N–H bonds lay 0.06 to 0.19 eV per atom below their measured enthalpies.", "The cohesive energy is relative to free atoms, and not to free molecules.", "An organic compound can lie far above the hull and still keep, since its bonds change only over high barriers.", "The groups are judged by their atoms' distances, and leave out bonds to metals.", "A label such as C1 counts that element's sites, in the structure's order.", "The formation energy is relative to graphite, H₂ molecules, O₂ molecules and N₂ molecules.", "Our list of phases has no other structure of this formula, so none was compared.", "In a crystal of molecules, the gap in r²SCAN+rVV10 was typically 35 to 45% narrower than by G₀W₀ in our tests."], "values": {"formation_energy_eV_per_atom": -0.437, "energy_above_hull_meV_per_atom": 209, "cohesive_energy_eV_per_atom": 4.68, "band_gap_eV": 5.27, "gap_is_direct": false, "least_direct_gap_eV": 5.3, "density_g_per_cm3": 1.45, "volume_Å3_per_atom": 8.89, "magnetic_order": "none", "covalent_groups_of_non_metals_per_formula_unit": {"C12H17NO7": 1}, "dimensions_of_bonding": 0, "is_polar": true, "nearest_neighbours_Å": {"H–N": 1.02, "C–H": 1.09, "C–O": 1.21}, "neighbours": {"C1": "2 H at 1.09 and 1.10 Å (109° apart), 1 O at 1.42 Å and 1 C at 1.51 Å (O–C–C 109°)", "C2, C3 and C5": "1 H at 1.09 to 1.10 Å, 1 O at 1.41 to 1.45 Å and 2 C at 1.51 to 1.54 Å", "C4": "1 H at 1.09 Å, 1 N at 1.45 Å and 2 C at 1.53 and 1.54 Å", "C6": "2 O at 1.22 and 1.36 Å and 1 N at 1.35 Å", "C7": "1 H at 1.09 Å, 2 O at 1.39 and 1.44 Å and 1 C at 1.53 Å", "C8": "2 O at 1.43 and 1.44 Å and 2 C at 1.51 and 1.52 Å", "C9, C10 and C11": "3 H at 1.09 Å and 1 C at 1.49 to 1.52 Å", "C12": "2 O at 1.21 and 1.36 Å and 1 C at 1.49 Å", "H1, H2, H3, H5, H6, H7, H8, H9, H10, H11, H12, H13, H14, H15, H16 and H17": "1 C at 1.09 to 1.10 Å", "H4": "1 N at 1.02 Å, facing 1 O at 1.84 Å (N–H···O 161°)", "O1, O2, O3, O5 and O6": "2 C at 1.36 to 1.45 Å (108 to 116° apart)", "O4 and O7": "1 C at 1.21 to 1.22 Å", "N": "1 H at 1.02 Å and 2 C at 1.35 and 1.45 Å (C–N–C 111°)"}, "lowest_mixture_of_other_formulas": [{"formula": "H2O", "space_group": "R-3", "share_of_atoms": 0.486, "formation_energy_eV_per_atom": -1.067, "structure_is_from": "the Materials Project"}, {"formula": "C", "share_of_atoms": 0.324}, {"formula": "NH3·H2O", "space_group": "Pbca", "share_of_atoms": 0.189, "formation_energy_eV_per_atom": -0.675}], "energy_above_that_mixture_meV_per_atom": 209}, "structure": {"cell": {"a": 17.56, "b": 7.64, "c": 11.401, "beta": 120.61}, "sites": [["C", "4c", 0.0193, -0.0011, 0.3418], ["C", "4c", 0.0341, 0.1936, 0.3689], ["C", "4c", 0.0393, 0.4838, 0.7092], ["C", "4c", 0.0494, 0.5495, 0.3112], ["C", "4c", 0.0493, 0.2886, 0.7344], ["C", "4c", 0.0649, 0.6114, 0.9056], ["C", "4c", 0.1274, 0.4231, 0.3844], ["C", "4c", 0.1369, 0.0424, 0.751], ["C", "4c", 0.169, 0, 0.8994], ["C", "4c", 0.2051, 0.9945, 0.7132], ["C", "4c", 0.2215, 0.9814, 0.246], ["C", "4c", 0.2458, 0.4102, 0.6145], ["H", "4c", 0.0159, 0.9678, 0.2451], ["H", "4c", 0.0495, 0.2212, 0.473], ["H", "4c", 0.0516, 0.5215, 0.6281], ["H", "4c", 0.0631, 0.6245, 0.1357], ["H", "4c", 0.0589, 0.2642, 0.8362], ["H", "4c", 0.0697, 0.6713, 0.3691], ["H", "4c", 0.0733, 0.9249, 0.423], ["H", "4c", 0.1183, 0.0169, 0.9266], ["H", "4c", 0.1835, 0.8816, 0.1703], ["H", "4c", 0.179, 0.4524, 0.3612], ["H", "4c", 0.1848, 0.0436, 0.6116], ["H", "4c", 0.1906, 0.8641, 0.9198], ["H", "4c", 0.2112, 0.8525, 0.7133], ["H", "4c", 0.2252, 0.0838, 0.9645], ["H", "4c", 0.1771, 0.09, 0.2326], ["H", "4c", 0.225, 0.5279, 0.7674], ["H", "4c", 0.2314, 0.5513, 0.2129], ["O", "4c", 0.0588, 0.9483, 0.6588], ["O", "4c", 0.1062, 0.2471, 0.353], ["O", "4c", 0.1042, 0.5722, 0.8328], ["O", "4c", 0.1073, 0.6655, 0.0224], ["O", "4c", 0.1221, 0.2271, 0.7256], ["O", "4c", 0.1609, 0.4591, 0.5264], ["O", "4c", 0.2114, 0.8235, 0.42], ["N", "4c", 0.0228, 0.5803, 0.1699]], "relaxed_in": "r²SCAN+rVV10", "before_relaxation": {"source": "a measured one from the Crystallography Open Database", "space_group": "C2", "cell": {"a": 17.958, "b": 7.849, "c": 11.428, "beta": 120.22}, "sites": [["C", "4c", 0.019, 0, 0.3219], ["C", "4c", 0.0333, 0.1875, 0.3562], ["C", "4c", 0.0403, 0.4696, 0.7135], ["C", "4c", 0.0462, 0.5398, 0.3086], ["C", "4c", 0.0485, 0.281, 0.7416], ["C", "4c", 0.0658, 0.6023, 0.9068], ["C", "4c", 0.1229, 0.4168, 0.3743], ["C", "4c", 0.1325, 0.0369, 0.7618], ["C", "4c", 0.1668, 0.0043, 0.9109], ["C", "4c", 0.197, 0.982, 0.7197], ["C", "4c", 0.2243, 0.9581, 0.2604], ["C", "4c", 0.2421, 0.3965, 0.5982], ["H", "4c", 0.0111, 0.9808, 0.2316], ["H", "4c", 0.047, 0.2068, 0.4506], ["H", "4c", 0.0478, 0.4964, 0.6354], ["H", "4c", 0.0522, 0.6203, 0.1447], ["H", "4c", 0.0602, 0.2619, 0.835], ["H", "4c", 0.0608, 0.6468, 0.3616], ["H", "4c", 0.0694, 0.9349, 0.3875], ["H", "4c", 0.1239, 0.0378, 0.9342], ["H", "4c", 0.1646, 0.9233, 0.2044], ["H", "4c", 0.1661, 0.4528, 0.3496], ["H", "4c", 0.1769, 0.0187, 0.6275], ["H", "4c", 0.1796, 0.8841, 0.93], ["H", "4c", 0.2025, 0.8589, 0.7249], ["H", "4c", 0.2189, 0.0703, 0.9642], ["H", "4c", 0.2279, 0.0814, 0.2603], ["H", "4c", 0.2416, 0.4096, 0.7755], ["H", "4c", 0.2475, 0.5334, 0.2201], ["O", "4c", 0.0555, 0.9442, 0.6751], ["O", "4c", 0.1024, 0.2462, 0.3383], ["O", "4c", 0.1041, 0.5577, 0.8347], ["O", "4c", 0.1069, 0.6544, 0.022], ["O", "4c", 0.1182, 0.2148, 0.7305], ["O", "4c", 0.1582, 0.4433, 0.5166], ["O", "4c", 0.2181, 0.8195, 0.4424], ["N", "4c", 0.0201, 0.578, 0.1689]]}}, "measured": ["The calculation began from the structure of COD 4020208 (Journal of Organic Chemistry, 2005, doi:10.1021/jo0500129)."], "notes_on_the_results": {"notes": ["DFT reaches this structure both by itself and after a learned potential has taken the relaxation's first steps. No distortion of lower symmetry was looked for, except any that an order of spins or orbitals brings, so the crystal may be unstable against one.", "Its volume ends 5% smaller than in the measured structure from which it began. The calculation leaves out thermal and zero-point expansion.", "The strongest bonds, judged by their lengths, form separate C₁₂H₁₇O₇N groups, and the shortest contact between those is H–O at 1.84 Å. Between atoms other than H it is O–N at 2.83 Å.", "No moments survive from a start with parallel spins.", "The band gap is indirect, from Γ to the zone-boundary point k = (1, 0, 0). The least direct gap lies at the zone-boundary point k = (1, 0, 0). Here k is in the reciprocal axes of the conventional cell."]}, "run_times": {"relaxation_and_ground_state": ["The learned potential PET-MAD, first guess at the structure, which DFT may not use (74 atoms): 53 s on 4 vCPUs (Intel Xeon).", "r²SCAN+rVV10 single point, 2 runs (74 atoms, 16 k-points, spin-polarised): 19 s each on 16 vCPUs (AMD EPYC).", "r²SCAN+rVV10 relaxation, 3 runs (74 atoms): from 24 s (60 k-points, 2 steps) to 43 s (16 k-points, 15 steps) on 16 vCPUs (AMD EPYC), summing to 1.7 min.", "r²SCAN+rVV10 single point with band energies, 2 runs (74 atoms, 18 k-points): 15 s (bands at 10 k-points) and 77 s (bands at 52 k-points) on 16 vCPUs.", "Together these used 65 vCPU-minutes."]}}